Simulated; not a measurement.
{"formula": "Ca3CoMnO6", "space_group": "C2/c", "property": "infrared spectrum", "method": {"name": "r²SCAN+U (U = 2.3 eV on Co and 1.7 eV on Mn), from the harmonic vibrations at Γ and the Born charges, with those charges from Berry phases, and with the electronic permittivity in HSE06", "program": "dft", "known_error": "In our tests of r²SCAN on 200 measured infrared and Raman lines of 41 crystals, half of the frequencies were within 1.6% and nine in ten within 7%, soft ones worst, but no intensity was compared with a measurement; none of those tests was on a magnet."}, "notes": ["By symmetry, the optical modes are 14Ag + 16Bg, seen in Raman spectra alone; and 16Au + 17Bu, seen in infrared spectra alone.", "The lines are at their harmonic, transverse frequencies, and a negative one is imaginary. Stability away from Γ wasn't calculated. Intensities are areas, averaged over directions and for a mole of the formula as it's written. A relative one has the largest as 100, and is null where symmetry forbids the line. Brackets give the direction of the field that is absorbed. Only the main shares of the kinetic energy are given. A line with no motion named may still stretch bonds.", "The remaining notes are on the crystal's structure and ground state.", "In our tests on oxides, the gap in r²SCAN with a U missed measured ones by 0.5 eV on average, and was about as often too wide as too narrow.", "r²SCAN+U can choose the wrong magnetic order, or give one to a crystal that really has none.", "With a U, an order of the d orbitals can distort a crystal far more than it really does."], "caution": "Some of these results are doubtful; see the notes after them.", "values": {"infrared_active_lines": 33, "strongest_line_cm-1": null, "as_calculated_for_the_unstable_structure": {"strongest_line_cm-1": 330, "its_intensity_km_per_mol": 1435, "total_intensity_km_per_mol": 8719, "highest_polar_longitudinal_frequency_cm-1": 693, "lines": [{"frequency_cm-1": -75, "symmetry": "Bg", "relative_intensity": null, "raman_active": true, "kinetic_energy": "Co 64%, Ca 19%, O 17%"}, {"frequency_cm-1": -44, "symmetry": "Bu (⊥ b)", "relative_intensity": 17, "raman_active": false, "kinetic_energy": "Co 61%, O 18%, Mn 17%"}, {"frequency_cm-1": 137, "symmetry": "Ag", "relative_intensity": null, "raman_active": true, "kinetic_energy": "Co 77%"}, {"frequency_cm-1": 168, "symmetry": "Bu (⊥ b)", "relative_intensity": 2, "raman_active": false, "kinetic_energy": "Ca 68%"}, {"frequency_cm-1": 172, "symmetry": "Au (∥ b)", "relative_intensity": 0, "raman_active": false, "kinetic_energy": "Ca 61%, Co 33%"}, {"frequency_cm-1": 177, "symmetry": "Bu (⊥ b)", "relative_intensity": 1, "raman_active": false, "kinetic_energy": "Ca 93%"}, {"frequency_cm-1": 177, "symmetry": "Au (∥ b)", "relative_intensity": 0, "raman_active": false, "kinetic_energy": "Co 40%, Ca 36%, Mn 17%"}, {"frequency_cm-1": 179, "symmetry": "Ag", "relative_intensity": null, "raman_active": true, "kinetic_energy": "Ca 99%"}, {"frequency_cm-1": 179, "symmetry": "Bg", "relative_intensity": null, "raman_active": true, "kinetic_energy": "O 58%, Ca 24%, Co 18%"}, {"frequency_cm-1": 181, "symmetry": "Bg", "relative_intensity": null, "raman_active": true, "kinetic_energy": "Ca 79%"}, {"frequency_cm-1": 195, "symmetry": "Ag", "relative_intensity": null, "raman_active": true, "kinetic_energy": "Ca 95%"}, {"frequency_cm-1": 196, "symmetry": "Bg", "relative_intensity": null, "raman_active": true, "kinetic_energy": "Ca 89%"}, {"frequency_cm-1": 199, "symmetry": "Bu (⊥ b)", "relative_intensity": 2, "raman_active": false, "kinetic_energy": "Mn 35%, O 34%, Ca 19%"}, {"frequency_cm-1": 203, "symmetry": "Au (∥ b)", "relative_intensity": 0, "raman_active": false, "kinetic_energy": "Mn 36%, O 33%, Ca 26%"}, {"frequency_cm-1": 205, "symmetry": "Bg", "relative_intensity": null, "raman_active": true, "kinetic_energy": "O 87%"}, {"frequency_cm-1": 205, "symmetry": "Bu (⊥ b)", "relative_intensity": 4, "raman_active": false, "kinetic_energy": "Ca 70%, Co 20%"}, {"frequency_cm-1": 221, "symmetry": "Au (∥ b)", "relative_intensity": 0, "raman_active": false, "kinetic_energy": "Ca 64%, Mn 19%, O 17%"}, {"frequency_cm-1": 225, "symmetry": "Ag", "relative_intensity": null, "raman_active": true, "kinetic_energy": "Ca 55%, O 44%"}, {"frequency_cm-1": 230, "symmetry": "Ag", "relative_intensity": null, "raman_active": true, "kinetic_energy": "O 84%"}, {"frequency_cm-1": 239, "symmetry": "Bu (⊥ b)", "relative_intensity": 71, "raman_active": false, "kinetic_energy": "Ca 51%, O 31%"}, {"frequency_cm-1": 243, "symmetry": "Au (∥ b)", "relative_intensity": 53, "raman_active": false, "kinetic_energy": "Ca 57%, O 29%"}, {"frequency_cm-1": 245, "symmetry": "Bg", "relative_intensity": null, "raman_active": true, "kinetic_energy": "O 52%, Ca 35%"}, {"frequency_cm-1": 248, "symmetry": "Bg", "relative_intensity": null, "raman_active": true, "kinetic_energy": "Co 48%, Ca 33%, O 19%"}, {"frequency_cm-1": 248, "symmetry": "Ag", "relative_intensity": null, "raman_active": true, "kinetic_energy": "O 87%"}, {"frequency_cm-1": 251, "symmetry": "Bg", "relative_intensity": null, "raman_active": true, "kinetic_energy": "Ca 55%, O 44%"}, {"frequency_cm-1": 262, "symmetry": "Bu (⊥ b)", "relative_intensity": 5, "raman_active": false, "kinetic_energy": "O 52%, Ca 46%"}, {"frequency_cm-1": 263, "symmetry": "Ag", "relative_intensity": null, "raman_active": true, "kinetic_energy": "O 59%, Ca 35%"}, {"frequency_cm-1": 266, "symmetry": "Bu (⊥ b)", "relative_intensity": 5, "raman_active": false, "kinetic_energy": "Ca 51%, O 47%"}, {"frequency_cm-1": 273, "symmetry": "Au (∥ b)", "relative_intensity": 32, "raman_active": false, "kinetic_energy": "Ca 70%, O 27%"}, {"frequency_cm-1": 295, "symmetry": "Ag", "relative_intensity": null, "raman_active": true, "kinetic_energy": "Ca 81%"}, {"frequency_cm-1": 295, "symmetry": "Au (∥ b)", "relative_intensity": 0, "raman_active": false, "kinetic_energy": "Mn 36%, O 35%, Ca 30%"}, {"frequency_cm-1": 297, "symmetry": "Bg", "relative_intensity": null, "raman_active": true, "kinetic_energy": "Ca 84%"}, {"frequency_cm-1": 302, "symmetry": "Bg", "relative_intensity": null, "raman_active": true, "kinetic_energy": "Ca 66%, Co 27%"}, {"frequency_cm-1": 313, "symmetry": "Au (∥ b)", "relative_intensity": 0, "raman_active": false, "kinetic_energy": "O 92%"}, {"frequency_cm-1": 316, "symmetry": "Bu (⊥ b)", "relative_intensity": 10, "raman_active": false, "kinetic_energy": "O 89%"}, {"frequency_cm-1": 323, "symmetry": "Au (∥ b)", "relative_intensity": 3, "raman_active": false, "kinetic_energy": "O 95%"}, {"frequency_cm-1": 330, "symmetry": "Bu (⊥ b)", "relative_intensity": 100, "raman_active": false, "kinetic_energy": "Co 45%, O 44%"}, {"frequency_cm-1": 376, "symmetry": "Bu (⊥ b)", "relative_intensity": 1, "raman_active": false, "kinetic_energy": "O 97%"}, {"frequency_cm-1": 376, "symmetry": "Au (∥ b)", "relative_intensity": 1, "raman_active": false, "kinetic_energy": "O 94%"}, {"frequency_cm-1": 400, "symmetry": "Bg", "relative_intensity": null, "raman_active": true, "kinetic_energy": "O 99%"}, {"frequency_cm-1": 405, "symmetry": "Ag", "relative_intensity": null, "raman_active": true, "kinetic_energy": "O 99%"}, {"frequency_cm-1": 417, "symmetry": "Bu (⊥ b)", "relative_intensity": 2, "raman_active": false, "kinetic_energy": "O 65%, Mn 27%"}, {"frequency_cm-1": 421, "symmetry": "Au (∥ b)", "relative_intensity": 4, "raman_active": false, "kinetic_energy": "O 69%, Mn 25%"}, {"frequency_cm-1": 432, "symmetry": "Bu (⊥ b)", "relative_intensity": 38, "raman_active": false, "kinetic_energy": "O 57%, Mn 40%"}, {"frequency_cm-1": 433, "symmetry": "Bg", "relative_intensity": null, "raman_active": true, "kinetic_energy": "O 91%"}, {"frequency_cm-1": 438, "symmetry": "Ag", "relative_intensity": null, "raman_active": true, "kinetic_energy": "O 99%"}, {"frequency_cm-1": 442, "symmetry": "Bg", "relative_intensity": null, "raman_active": true, "kinetic_energy": "O 98%"}, {"frequency_cm-1": 447, "symmetry": "Bu (⊥ b)", "relative_intensity": 29, "raman_active": false, "kinetic_energy": "O 63%, Mn 35%"}, {"frequency_cm-1": 447, "symmetry": "Au (∥ b)", "relative_intensity": 23, "raman_active": false, "kinetic_energy": "O 67%, Mn 30%"}, {"frequency_cm-1": 503, "symmetry": "Bu (⊥ b)", "relative_intensity": 28, "raman_active": false, "kinetic_energy": "O 76%, Mn 24%", "motion": "stretches Mn–O"}, {"frequency_cm-1": 506, "symmetry": "Au (∥ b)", "relative_intensity": 30, "raman_active": false, "kinetic_energy": "O 72%, Mn 27%", "motion": "stretches Mn–O"}, {"frequency_cm-1": 507, "symmetry": "Ag", "relative_intensity": null, "raman_active": true, "kinetic_energy": "O 100%"}, {"frequency_cm-1": 525, "symmetry": "Bu (⊥ b)", "relative_intensity": 78, "raman_active": false, "kinetic_energy": "O 71%, Mn 25%", "motion": "stretches Mn–O"}, {"frequency_cm-1": 534, "symmetry": "Au (∥ b)", "relative_intensity": 0, "raman_active": false, "kinetic_energy": "O 78%, Mn 21%"}, {"frequency_cm-1": 537, "symmetry": "Bg", "relative_intensity": null, "raman_active": true, "kinetic_energy": "O 100%", "motion": "stretches Mn–O"}, {"frequency_cm-1": 538, "symmetry": "Ag", "relative_intensity": null, "raman_active": true, "kinetic_energy": "O 100%", "motion": "stretches Mn–O"}, {"frequency_cm-1": 569, "symmetry": "Au (∥ b)", "relative_intensity": 25, "raman_active": false, "kinetic_energy": "O 76%, Mn 20%", "motion": "stretches Mn–O"}, {"frequency_cm-1": 572, "symmetry": "Ag", "relative_intensity": null, "raman_active": true, "kinetic_energy": "O 99%", "motion": "stretches Mn–O"}, {"frequency_cm-1": 573, "symmetry": "Bg", "relative_intensity": null, "raman_active": true, "kinetic_energy": "O 99%", "motion": "stretches Mn–O"}, {"frequency_cm-1": 576, "symmetry": "Bu (⊥ b)", "relative_intensity": 31, "raman_active": false, "kinetic_energy": "O 74%, Mn 22%", "motion": "stretches Mn–O"}, {"frequency_cm-1": 579, "symmetry": "Au (∥ b)", "relative_intensity": 10, "raman_active": false, "kinetic_energy": "O 78%, Mn 21%", "motion": "stretches Mn–O"}, {"frequency_cm-1": 658, "symmetry": "Bg", "relative_intensity": null, "raman_active": true, "kinetic_energy": "O 99%", "motion": "stretches Mn–O"}, {"frequency_cm-1": 669, "symmetry": "Ag", "relative_intensity": null, "raman_active": true, "kinetic_energy": "O 100%", "motion": "stretches Mn–O"}]}}, "structure": {"cell": {"a": 8.809, "b": 9.118, "c": 6.32, "beta": 92.64}, "sites": [["Ca", "4e", 0, 0.1107, 0.25], ["Ca", "8f", 0.1829, 0.43, 0.3877], ["Co", "4e", 0, 0.7454, 0.25], ["Mn", "4c", 0.25, 0.25, 0], ["O", "8f", 0.0644, 0.3508, 0.0434], ["O", "8f", 0.1309, 0.0845, 0.9156], ["O", "8f", 0.2333, 0.3142, 0.7137]], "relaxed_in": "r²SCAN+U (U = 2.3 eV on Co and 1.7 eV on Mn)", "starting_structure": "a measured one from the Crystallography Open Database"}, "ground_state": {"method": "r²SCAN+U", "program": "dft", "energy_above_hull_meV_per_atom": 0, "magnetic_order": "ferrimagnetic"}, "notes_on_the_results": {"notes": ["The field's k-mesh was a little too coarse. So HSE06's response is corrected by half of the change that PBEsol+U shows from that mesh to a converged one, since HSE06's electronic permittivity changed by about that share in our tests. Uncorrected, the mean electronic permittivity is 4.28. In our tests HSE06's electronic permittivity was 5% below the measured one in MnO, and 7 to 25% below PBEsol+U's in four oxides.", "No line or strength counts as a value, since the structure is unstable.", "The Born charges, as means over directions and each element's atoms, are 2.61 for Ca, 2.12 for Co, 3.71 for Mn and −2.27 for O.", "An imaginary frequency means that in r²SCAN+U the crystal would distort along that vibration. Moving the atoms along the vibration at 75i cm⁻¹ would lower the space group to P-1.", "The remaining notes are on the crystal's structure and ground state.", "The crystal's relaxation began in space group R-3c with 22 atoms in the primitive cell, and didn't keep that symmetry."]}, "run_times": {"this_property": ["r²SCAN+U finite-difference Γ-point phonons with their ground state (22 atoms, 54 k-points, spin-polarised): 39 min on 16 vCPUs (AMD EPYC).", "r²SCAN+U single point with Berry-phase polarisation, 34 runs (22 atoms, 5×5×5 k-mesh, spin-polarised): 70 s to 4.6 min each on 16 vCPUs, summing to 1.8 h.", "HSE06 single point (22 atoms, 16 k-points, spin-polarised): 2.3 min on 16 vCPUs (AMD EPYC).", "HSE06 DFPT permittivity and Born charges with their ground state (22 atoms, 16 k-points, spin-polarised): 21 min on 32 vCPUs (AMD EPYC).", "PBEsol+U single point, 4 runs (22 atoms, spin-polarised): from 8 s (24 k-points, light settings) to 14 s (36 k-points) on 4 vCPUs (AMD EPYC), summing to 44 s.", "PBEsol+U single point (22 atoms, 150 k-points, spin-polarised): 14 s on 16 vCPUs (AMD EPYC).", "PBEsol+U search for the lowest filling of the orbitals, 2 runs (22 atoms, 12 k-points, spin-polarised, light settings): 7 to 66 s each on 4 vCPUs (AMD EPYC).", "PBEsol+U single point with band energies, 2 runs (22 atoms, 150 k-points, spin-polarised): 16 s (bands at 25 k-points) and 33 s (bands at 100 k-points) on 16 vCPUs (AMD EPYC).", "PBEsol+U DFPT permittivity and Born charges with their ground state, 2 runs (22 atoms, spin-polarised): 82 s (16 k-points) and 2.8 min (54 k-points, 96-point k-mesh for the field's response in a reduced basis) on 16 vCPUs (AMD EPYC).", "Together these used 53 vCPU-hours."]}}